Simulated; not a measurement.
{"formula": "Y2InSn2", "space_group": "P4/mbm", "property": "Mössbauer parameters", "of": {"nucleus": "119Sn"}, "method": {"name": "r²SCAN", "program": "dft", "known_error": "In our tests its isomer shifts missed 27 measured ones by 0.12 mm/s on average, and its splittings were typically a quarter off, and too large for tin(II)."}, "notes": ["The parameters are for atoms at rest. Velocities are for the γ ray of 23.87 keV. The splitting has the sign of eQVzz, for the excited level's tabulated quadrupole moment Q of −132 mb (Stone, IAEA, INDC(NDS)-0833, 2021).", "The isomer shift is against CaSnO₃ or SnO₂, from the density at the nucleus by a straight line that is fitted to the measured shifts of 27 sites. How well it ranks similar crystals hasn't been tested.", "Spin–orbit coupling is left out, which can move the gradients at and beside In and Sn. In our tests it moved some heavy elements' by next to nothing, and Bi's in Bi₂Se₃ by over half."], "values": {"sites": {"Sn": {"isomer_shift_mm_per_s": 1.95, "quadrupole_splitting_mm_per_s": 1.45, "Vzz_1e21_V_per_m2": -17.4, "asymmetry": 0.12, "Vzz_axis": "along c"}}}, "structure": {"cell": {"a": 7.809, "c": 4.419}, "sites": [["Y", "4g", 0.1757, 0.6757, 0], ["In", "2b", 0, 0, 0.5], ["Sn", "4h", 0.3706, 0.8706, 0.5]], "relaxed_in": "r²SCAN", "starting_structure": "a calculated one from the Alexandria database"}, "ground_state": {"method": "r²SCAN", "program": "dft", "energy_above_hull_meV_per_atom": 68, "magnetic_order": "none"}, "notes_on_the_results": {"notes": ["By Löwdin's projections, Sn's valence shell holds 1.31 s and 2.99 p electrons, of which the p orbital along the axis of Vzz holds 1.17 electrons, and the two across it 0.91 each on average. These counts move charge from anions to cations, so they compare only between sites with like neighbours, and to about 0.03 electron. In our tests such counts followed large changes of a gradient, but not always those of about 10%. In a few test crystals an s electron was worth about +3.6 mm/s of shift, and a p electron −0.4."]}, "run_times": {"this_property": ["r²SCAN single point with electric field gradients (10 atoms, 1,536 k-points): 20 s on 16 vCPUs (AMD EPYC).", "r²SCAN single point with electric field gradients (10 atoms, 640 k-points): 30 s on 4 vCPUs (AMD EPYC).", "r²SCAN single point (10 atoms, 350 k-points): 32 s on 4 vCPUs (AMD EPYC).", "Together these used 9.5 vCPU-minutes."]}}